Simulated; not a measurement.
{"formula": "AgFeP2O7", "space_group": "P2_1/c", "property": "electric field gradients and quadrupole couplings", "method": {"name": "r²SCAN+U (U = 2.5 eV on Fe)", "program": "dft", "known_error": "In our tests on 74 crystals, none a known magnet or with a U, 83 quadrupole couplings lay typically 10% from the measured ones, but small ones can be far off, and in four salts with nearly degenerate d orbitals Fe's Mössbauer splittings were mostly 1.6 to 3 times too large."}, "notes": ["The gradients are for atoms at rest. Vzz is the tensor's principal value of largest size. A coupling is the size of eQVzz/h, for the isotope's tabulated quadrupole moment Q (Stone, IAEA, INDC(NDS)-0833, 2021). A site's number counts its element's sites in the structure's order.", "The gradients are those of the magnetic state, whose order, uneven filling of the orbitals or slight distortion can give a site a gradient or an asymmetry that the structure's symmetry forbids. Where it makes a site's atoms differ, the largest is given. An NQR line leaves out the hyperfine field of that order, which would split it.", "The remaining notes are on the crystal's structure and ground state.", "In our tests on oxides, the gap in r²SCAN with a U missed measured ones by 0.5 eV on average, and was about as often too wide as too narrow.", "r²SCAN+U can choose the wrong magnetic order, or give one to a crystal that really has none."], "caution": "Some of these results are doubtful; see the notes after them.", "values": {"sites": {"Ag": {"Vzz_1e21_V_per_m2": -7.57, "asymmetry": 0.25}, "Fe": {"Vzz_1e21_V_per_m2": 0.85, "asymmetry": 0.89}, "P1": {"Vzz_1e21_V_per_m2": 5.65, "asymmetry": 0.18}, "P2": {"Vzz_1e21_V_per_m2": 5.33, "asymmetry": 0.24}, "O1": {"Vzz_1e21_V_per_m2": 9.66, "asymmetry": 0.41, "Vzz_axis": "towards a neighbouring P", "isotope": "17O", "quadrupole_coupling_size_MHz": 5.98, "highest_NQR_line_MHz": 1.74}, "O2": {"Vzz_1e21_V_per_m2": 8.31, "asymmetry": 0.58, "Vzz_axis": "towards a neighbouring P", "isotope": "17O", "quadrupole_coupling_size_MHz": 5.14, "highest_NQR_line_MHz": 1.46}, "O3": {"Vzz_1e21_V_per_m2": 8.98, "asymmetry": 0.45, "Vzz_axis": "towards a neighbouring P", "isotope": "17O", "quadrupole_coupling_size_MHz": 5.56, "highest_NQR_line_MHz": 1.61}, "O4": {"Vzz_1e21_V_per_m2": 9.18, "asymmetry": 0.36, "Vzz_axis": "towards a neighbouring P", "isotope": "17O", "quadrupole_coupling_size_MHz": 5.68, "highest_NQR_line_MHz": 1.66}, "O5": {"Vzz_1e21_V_per_m2": 10.3, "asymmetry": 0.14, "Vzz_axis": "towards a neighbouring P", "isotope": "17O", "quadrupole_coupling_size_MHz": 6.37, "highest_NQR_line_MHz": 1.9}, "O6": {"Vzz_1e21_V_per_m2": 13.2, "asymmetry": 0.41, "Vzz_axis": "at 23° to its shortest bond (to P)", "isotope": "17O", "quadrupole_coupling_size_MHz": 8.19, "highest_NQR_line_MHz": 2.38}, "O7": {"Vzz_1e21_V_per_m2": 8.67, "asymmetry": 0.92, "Vzz_axis": "towards a neighbouring P", "isotope": "17O", "quadrupole_coupling_size_MHz": 5.37, "highest_NQR_line_MHz": 1.44}}}, "structure": {"cell": {"a": 7.362, "b": 8.016, "c": 9.606, "beta": 111.85}, "sites": [["Ag", "4e", 0.2009, 0.0259, 0.1841], ["Fe", "4e", 0.2405, 0.008, 0.7478], ["P", "4e", 0.1754, 0.7079, 0.9521], ["P", "4e", 0.4235, 0.2465, 0.0428], ["O", "4e", 0.0366, 0.5843, 0.8456], ["O", "4e", 0.141, 0.6114, 0.3962], ["O", "4e", 0.1879, 0.6973, 0.113], ["O", "4e", 0.311, 0.2094, 0.8785], ["O", "4e", 0.3133, 0.1336, 0.6028], ["O", "4e", 0.3821, 0.6536, 0.9446], ["O", "4e", 0.4887, 0.0892, 0.1393]], "relaxed_in": "r²SCAN+U (U = 2.5 eV on Fe)", "starting_structure": "a measured one from the Crystallography Open Database"}, "ground_state": {"method": "r²SCAN+U", "program": "dft", "energy_above_hull_meV_per_atom": 0, "magnetic_order": "antiferromagnetic"}, "notes_on_the_results": {"notes": ["By Löwdin's projections, O1's p orbital along the axis of Vzz holds 1.57 electrons, and the two across it 1.79 each on average; O5's p orbital along the axis of Vzz holds 1.58 electrons, and the two across it 1.80 each on average; O6's p orbital along the axis of Vzz holds 1.48 electrons, and the two across it 1.81 each on average. These counts move charge from anions to cations, so they compare only between sites with like neighbours, and to about 0.03 electron. In our tests such counts followed large changes of a gradient, but not always those of about 10%.", "Where the asymmetry is near 1, Vzz's sign and axis say little."]}, "run_times": {"this_property": ["r²SCAN+U single point with electric field gradients (44 atoms, 72 k-points, spin-polarised): 82 s on 16 vCPUs (AMD EPYC).", "r²SCAN+U single point (44 atoms, 72 k-points, spin-polarised): 2.0 min on 16 vCPUs (AMD EPYC).", "Together these used 53 vCPU-minutes."]}}